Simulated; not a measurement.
{"formula": "SrCa3S4", "space_group": "P4/mmm", "property": "electric field gradients and quadrupole couplings", "method": {"name": "r²SCAN", "program": "dft", "known_error": "In our tests on 74 crystals, 83 quadrupole couplings of various elements lay typically 10% from the measured ones, and within 25% four times in five, though small ones can be far off."}, "notes": ["The gradients are for atoms at rest. Vzz is the tensor's principal value of largest size. A coupling is the size of eQVzz/h, for the isotope's tabulated quadrupole moment Q (Stone, IAEA, INDC(NDS)-0833, 2021). A site's number counts its element's sites in the structure's order.", "The remaining notes are on the crystal's structure and ground state.", "The gap in r²SCAN is typically 20 to 30% too narrow, by our tests."], "caution": "The crystal's structure or ground state is in some doubt; see the notes after the results.", "values": {"sites": {"Sr": {"Vzz_1e21_V_per_m2": 2.31, "asymmetry": 0.0, "isotope": "87Sr", "quadrupole_coupling_size_MHz": 17.0, "highest_NQR_line_MHz": 2.84}, "Ca1": {"Vzz_1e21_V_per_m2": -1.15, "asymmetry": 0.0, "isotope": "43Ca", "quadrupole_coupling_size_MHz": 1.13, "highest_NQR_line_MHz": 0.242}, "Ca2": {"Vzz_1e21_V_per_m2": -0.137, "asymmetry": 0.0, "isotope": "43Ca", "quadrupole_coupling_size_MHz": 0.135, "highest_NQR_line_MHz": 0.029}, "S1": {"Vzz_1e21_V_per_m2": 2.95, "asymmetry": 0.0, "Vzz_axis": "along c (towards a neighbouring Ca)", "isotope": "33S", "quadrupole_coupling_size_MHz": 4.95, "highest_NQR_line_MHz": 2.48}, "S2": {"Vzz_1e21_V_per_m2": -0.39, "asymmetry": 0.0, "Vzz_axis": "along c (towards a neighbouring Ca)", "isotope": "33S", "quadrupole_coupling_size_MHz": 0.656, "highest_NQR_line_MHz": 0.328}, "S3": {"Vzz_1e21_V_per_m2": -1.35, "asymmetry": 0.0, "Vzz_axis": "along c (along its bonds to Ca and Sr)", "isotope": "33S", "quadrupole_coupling_size_MHz": 2.27, "highest_NQR_line_MHz": 1.13}}}, "structure": {"cell": {"a": 4.1, "c": 11.565}, "sites": [["Sr", "1a", 0, 0, 0], ["Ca", "1b", 0, 0, 0.5], ["Ca", "2h", 0.5, 0.5, 0.2545], ["S", "1c", 0.5, 0.5, 0], ["S", "1d", 0.5, 0.5, 0.5], ["S", "2g", 0, 0, 0.2566]], "relaxed_in": "r²SCAN", "starting_structure": "a calculated one from the Open Quantum Materials Database"}, "ground_state": {"method": "r²SCAN", "program": "dft", "energy_above_hull_meV_per_atom": 21, "magnetic_order": "none"}, "notes_on_the_results": {"notes": ["By Löwdin's projections, S1's p orbital along the axis of Vzz holds 1.61 electrons, and the two across it 1.63 each on average; S2's p orbital along the axis of Vzz holds 1.66 electrons, and the two across it 1.66 each on average; S3's p orbital along the axis of Vzz holds 1.66 electrons, and the two across it 1.65 each on average. These counts move charge from anions to cations, so they compare only between sites with like neighbours, and to about 0.03 electron. In our tests an imbalance of under 0.2 electron followed the gradient poorly.", "The remaining notes are on the crystal's structure and ground state.", "Another structure of this formula, one from Alexandria in space group Cmmm, lies 6 meV per atom below the crystal."]}, "run_times": {"this_property": ["r²SCAN single point with electric field gradients (8 atoms, 196 k-points): 6 s on 4 vCPUs (AMD EPYC).", "r²SCAN single point (8 atoms, 196 k-points): 7 s on 4 vCPUs (AMD EPYC).", "Together these used 52 vCPU-seconds."]}}